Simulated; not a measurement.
{"formula": "BaMg2P2", "space_group": "Fddd", "property": "band gap under pressure", "method": {"name": "r²SCAN+rVV10, from cells of slightly less and more volume with the shape and atoms relaxed, at 0 K", "program": "dft", "known_error": "In our tests of r²SCAN on nine mostly stiff crystals without moments, the gap's dE/d ln V was on average 1.0 eV from the measured one and its dE/dP 7 meV per GPa, though a soft crystal's error per GPa can be many times that."}, "notes": ["The remaining notes are on the crystal's structure and ground state.", "The gap in r²SCAN+rVV10 is typically 20 to 30% too narrow, by our tests."], "caution": "Some of these results are doubtful; see the notes after them.", "structure": {"origin_choice": 2, "cell": {"a": 8.371, "b": 10.764, "c": 11.177}, "sites": [["Ba", "8a", 0.125, 0.125, 0.125], ["Mg", "16g", 0.125, 0.125, 0.4933], ["P", "16f", 0.125, 0.4247, 0.125]], "relaxed_in": "r²SCAN+rVV10", "starting_structure": "a calculated one from the Alexandria database"}, "values": {"gap_slope_with_pressure_meV_per_GPa": -17.1, "gap_slope_with_log_volume_eV": 0.92, "least_direct_gap_slope_with_log_volume_eV": 0.87, "hydrostatic_bulk_modulus_GPa": 54.0}, "ground_state": {"method": "r²SCAN+rVV10", "program": "dft", "energy_above_hull_meV_per_atom": 57, "band_gap_eV": 1.26, "magnetic_order": "none"}, "notes_on_the_results": {"notes": ["With 2% less and more volume (steps of 0.02 in ln V), and the shape and atoms relaxed, the pressure changes by +1.12 and −1.04 GPa, which is a bulk modulus of 54.0 GPa. Each 1% of volume changes a by 0.40%, b by 0.26% and c by 0.34%.", "The r²SCAN+rVV10 gap changes by −19 meV when squeezed and by +18 meV when stretched, so dE/d ln V is 0.92 eV and dE/dP is −17.1 meV per GPa.", "The least direct gap changes by −19 meV when squeezed and by +16 meV when stretched, so its dE/d ln V is 0.87 eV and its dE/dP is −16.2 meV per GPa.", "A slope of under 1 eV in the volume is within the method's error, so even its sign is unsure.", "The remaining notes are on the crystal's structure and ground state.", "The crystal lies 57 meV per atom above another structure of this formula, one from the Materials Project in space group P-3m1."]}, "run_times": {"this_property": ["r²SCAN+rVV10 relaxation in a fixed cell, 8 runs (10 atoms, 192 k-points): from 4 s (2 steps) to 17 s (4 steps) on 16 vCPUs, summing to 87 s.", "r²SCAN+rVV10 single point with band energies, 3 runs (10 atoms, 36 k-points): from 14 s to 17 s (both of those: bands at 40 k-points) on 4 vCPUs (Intel Xeon), summing to 46 s.", "Together these used 26 vCPU-minutes."]}}